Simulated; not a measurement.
{"formula": "Ag2HgSnTeSe3", "space_group": "Cm", "property": "plasma frequency and Fermi velocity", "method": {"name": "r²SCAN+rVV10", "program": "The DFT code and BoltzTraP2 26.3.1", "known_error": "In our tests on 28 metals, its plasma frequencies missed the measured ones by 13% in the median and were mostly too high, most of all in the magnets Fe and FeSn, at 1.7 and 2.6 times the measured."}, "notes": ["The remaining notes are on the crystal's structure and ground state.", "r²SCAN+rVV10 puts Cu's and Ag's filled d levels too high, so such a compound's gap is typically 0.6 to 1.1 eV too narrow, and can close."], "caution": "Some of these results are doubtful; see the notes after them.", "structure": {"cell": {"a": 8.707, "b": 8.533, "c": 7.53, "beta": 124.41}, "sites": [["Ag", "4b", 0, 0.227, 0], ["Hg", "2a", 0.4579, 0, 0.4823], ["Sn", "2a", 0.9615, 0, 0.4821], ["Te", "2a", 0.3464, 0, 0.762], ["Se", "2a", 0.8397, 0, 0.7202], ["Se", "4b", 0.3601, 0.2593, 0.2341]], "relaxed_in": "r²SCAN+rVV10", "starting_structure": "a calculated one from the Open Quantum Materials Database"}, "values": {"plasma_frequency_eV": null, "rms_fermi_velocity_1e5_m_per_s": null, "resistivity_times_mean_free_path_1e-16_ohm_m2": null}, "ground_state": {"method": "r²SCAN+rVV10", "program": "dft", "energy_above_hull_meV_per_atom": 33, "magnetic_order": "none"}, "notes_on_the_results": {"notes": ["BoltzTraP2 interpolated the bands from 1738 irreducible k-points. The sums over the Fermi surface are at 300 K, without spin–orbit coupling. The plasma frequency is Drude's, unscreened. All electrons are taken to have one mean free path λ, which isn't calculated. Correlations that make electrons heavier are left out. The figures below failed a check, so they are only a guide, and aren't given as values.", "The plasma frequency is 0.26 eV along b, 0.17 normal to the ab plane and 0.16 along a, with a root mean square of 0.20. The root-mean-square velocity is 3.21 × 10⁵ m/s.", "The resistivity times λ is 2700 × 10⁻¹⁶ Ω m² along b, 5800 normal to the ab plane and 7800 along a, with a harmonic mean of 4500. A product of over 999 isn't given as a value, since it is only rough, and the k-mesh's noise can make it far too low.", "With under 0.02 states per eV and atom at the Fermi level the sums are unsure, since the k-meshes may miss or misjudge such small pockets of carriers. The valence and conduction bands overlap by next to nothing, if at all, so the number of carriers depends strongly on the temperature.", "These figures aren't settled: between the two densest k-meshes that were used, the lowest, the middle and the highest plasma frequency differ by 0.00, 0.01 and 0.03 eV, and their root mean square by 8%.", "A plasma frequency under 0.2 eV may be mostly the k-mesh's noise.", "These figures fail our check of the slopes at some points, where the interpolated ones are about 16% too shallow."]}, "run_times": {"this_property": ["r²SCAN+rVV10 single point with band energies, 8 runs (8 atoms, 200 k-points): from 22 s (bands at 106 k-points) to 70 s (bands at 869 k-points) on 16 vCPUs, summing to 6.2 min.", "BoltzTraP2, band interpolation and Boltzmann transport, 4 runs (8 atoms, 4 bands): from 2 s (106 irreducible k-points) to 11 s (1,738 irreducible k-points) on 4 vCPUs (Intel Xeon), summing to 18 s.", "Together these used 1.7 vCPU-hours."]}}